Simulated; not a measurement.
{"formula": "Li2Ca2BiSb", "space_group": "P-6m2", "property": "relaxed structure and formation energy", "method": {"name": "r²SCAN+rVV10", "program": "our DFT code"}, "notes": ["A learned potential took the relaxation's first steps, and DFT finished it. No distortion of lower symmetry was looked for, except any that an order of spins or orbitals brings, so the crystal may be unstable against one.", "The values with spin–orbit coupling rest on a further run, with no atom moved. All the others leave it out. In our tests on six compounds, our DFT code and VASP differed by 0.01 eV per atom on average in the coupling's effect on the formation energy.", "The hull is built from a list of measured and predicted phases of these elements, in the same method. Most of those were relaxed by a learned potential and then loosely by DFT, which in a few left the potential's cell as it was.", "Without spin–orbit coupling, which lowers free atoms of Tl, Pb, Bi and Po, the cohesive energy is too high.", "A label such as Li1 counts that element's sites, in the structure's order.", "The formation energy is relative to bcc Li, fcc Ca, rhombohedral Bi and rhombohedral Sb.", "Our list of phases has no other structure of this formula, so none was compared.", "Without spin–orbit coupling, the gap in r²SCAN+rVV10 of a compound of Pb, Bi or Po can be far wider than the real one, as it is in PbTe and Bi₂Te₃.", "With spin–orbit coupling a gap in r²SCAN+rVV10 is usually too narrow, so it needn't be nearer the real one than the gap without."], "caution": "Some of these results are doubtful; see the notes after them.", "structure": {"cell": {"a": 4.721, "c": 7.791}, "sites": [["Li", "1a", 0, 0, 0], ["Li", "1d", "1/3", "2/3", 0.5], ["Ca", "2i", "2/3", "1/3", 0.2471], ["Bi", "1b", 0, 0, 0.5], ["Sb", "1c", "1/3", "2/3", 0]], "relaxed_in": "r²SCAN+rVV10", "before_relaxation": {"source": "a calculated one from the Open Quantum Materials Database", "space_group": "P-6m2", "cell": {"a": 4.741, "c": 7.789}, "sites": [["Li", "1a", 0, 0, 0], ["Li", "1d", "1/3", "2/3", 0.5], ["Ca", "2i", "2/3", "1/3", 0.2466], ["Bi", "1b", 0, 0, 0.5], ["Sb", "1c", "1/3", "2/3", 0]]}}, "values": {"formation_energy_eV_per_atom": -1.01, "energy_above_hull_meV_per_atom": 30, "cohesive_energy_eV_per_atom": 3.18, "band_gap_eV": 0.59, "gap_is_direct": false, "least_direct_gap_eV": 1.22, "density_g_per_cm3": 4.69, "volume_Å3_per_atom": 25.06, "magnetic_order": "none", "formation_energy_with_spin_orbit_eV_per_atom": -0.997, "band_gap_with_spin_orbit_eV": 0.28, "least_direct_gap_with_spin_orbit_eV": 0.91, "dimensions_of_bonding": 3, "is_polar": false, "nearest_neighbours_Å": {"Li–Bi": 2.73, "Li–Sb": 2.73, "Li–Ca": 3.34}, "neighbours": {"Li1": "3 Sb at 2.73 Å and 6 Ca at 3.34 Å", "Li2": "3 Bi at 2.73 Å and 6 Ca at 3.36 Å", "Ca": "6 Li (3 at 3.34 and 3 at 3.36 Å), 3 Sb at 3.34 Å, 3 Bi at 3.36 Å and 2 Ca at 3.85 and 3.94 Å", "Bi": "3 Li at 2.73 Å and 6 Ca at 3.36 Å", "Sb": "3 Li at 2.73 Å and 6 Ca at 3.34 Å"}, "lowest_mixture_of_other_formulas": [{"formula": "LiCaBi", "space_group": "Pnma", "share_of_atoms": 0.5, "formation_energy_eV_per_atom": -0.968, "structure_is_from": "the Materials Project"}, {"formula": "LiCaSb", "space_group": "Pnma", "share_of_atoms": 0.5, "formation_energy_eV_per_atom": -1.112, "structure_is_from": "the Materials Project"}], "energy_above_that_mixture_meV_per_atom": 30}, "notes_on_the_results": {"notes": ["With a gap as narrow as this crystal's, r²SCAN+rVV10 can put the wrong valley lowest, as it does in Ge.", "No moments survive from a start with parallel spins.", "The band gap is indirect, from Γ to M. The least direct gap lies at Γ."], "on_the_method": {"known_error": "On compounds with a large volume per atom in our tests, it missed measured formation enthalpies by 0.06 eV per atom and volumes by 1.7% on average. Its competing phases and elements may have used any of our builds. Put on one zero, their energies agreed within 0.13 meV per atom in nine of ten, but about one magnetic run in fifty ended in another state."}}, "run_times": {"relaxation_and_ground_state": ["The learned potential PET-MAD, first guess at the structure, which DFT may not use (6 atoms): 10 s on 4 vCPUs (AMD EPYC).", "Our DFT code, r²SCAN+rVV10 single point, 3 runs (6 atoms): from 7 s (108 k-points) to 9 s (320 k-points) on 4 vCPUs, summing to 24 s.", "Our DFT code, r²SCAN+rVV10 relaxation (6 atoms, 144 k-points, 5 steps): 8 s on 4 vCPUs (AMD EPYC).", "Our DFT code, r²SCAN+rVV10 single point with band energies, 2 runs (6 atoms, 196 k-points): 9 s (bands at 8 k-points) and 14 s (bands at 90 k-points) on 4 vCPUs (Intel Xeon).", "Our DFT code, r²SCAN+rVV10+SOC single point with band energies (6 atoms, 108 k-points, bands at 10 k-points): 14 s on 4 vCPUs (AMD EPYC).", "Our DFT code, r²SCAN+rVV10+SOC single point with band energies (6 atoms, 108 k-points, with a search for the band edges over many further k-points): 8 s on 16 vCPUs (Intel Xeon).", "Together these used 7.4 vCPU-minutes."]}}